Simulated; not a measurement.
{"formula": "Mn3SiN", "space_group": "Cmcm", "property": "magnetocrystalline anisotropy and orbital moments", "method": {"name": "r²SCAN with spin–orbit coupling, in the projected form, by second variation, summed by tetrahedra, without the spins' canting", "program": "dft", "known_error": "On 20 ferromagnetic metals in our tests, given their measured structures and orders, it had the measured easy direction for 16 and the anisotropy constant within a factor of two for 10, but another order can reverse its sign. r²SCAN has no unique form for spins that can tilt. On 60 random magnets with small cells, in the DFT code but with smearing, older PAW data and coarser k-meshes, the spin–orbit part in its multicollinear form, which we trust less, differed from the projected form's by a median of 21%, and had the other sign for 6."}, "notes": ["These values belong to the calculated collinear order, which may well not be the real one, and another order would have others.", "The anisotropy is for 0 K, and includes the dipolar energy. We haven't tested the orbital moments against measurements.", "The remaining notes are on the crystal's structure and ground state.", "r²SCAN can give a metal moments that are too large, or that the real one lacks, and can choose the wrong order."], "caution": "The crystal's structure or ground state is in some doubt; see the notes after the results.", "values": {"anisotropy_constant_MJ_per_m3": 0.86, "anisotropy_energy_meV_per_magnetic_atom": 0.1, "easy_axis": "[1 −0.30 0]", "hard_axis": "[1 0.26 0]", "direction_is_clear_of_the_k_point_error": true, "orbital_moments_μB": {"spins along [1 −0.30 0]": {"Mn1": 0.01, "Mn2": 0.015, "N": -0.004}, "spins along c": {"Mn1": 0.017, "Mn2": 0.0, "N": 0.001}}}, "structure": {"cell": {"a": 2.902, "b": 10.312, "c": 7.593}, "sites": [["Mn", "4c", 0, 0.0426, 0.25], ["Mn", "8f", 0, 0.3678, 0.0499], ["Si", "4c", 0, 0.7384, 0.25], ["N", "4a", 0, 0, 0]], "relaxed_in": "r²SCAN", "starting_structure": "a calculated one from the Open Quantum Materials Database"}, "ground_state": {"method": "r²SCAN", "program": "dft", "energy_above_hull_meV_per_atom": 91, "magnetic_order": "antiferromagnetic"}, "notes_on_the_results": {"notes": ["In the calculated order, spins are opposed in half of the Mn1–Mn2 pairs at 2.77 Å and in all of the Mn2–Mn2 pairs at 2.83 Å. An element's sites are numbered as they come in the structure. The real crystal's pattern can be another.", "Spin–orbit coupling is added to the collinear state by second variation. In r²SCAN the spin moments within atomic spheres are Mn1 ±2.68, Mn2 ±2.83, Si ±0.06, N ±0.04 μB.", "The easiest direction is [1 −0.30 0]. Spins along c cost 0.102 meV per magnetic atom more, and along [1 0.26 0], the hardest, 0.110. The barrier between the first two is K = 0.86 MJ/m³, to within about 0.01 from the k-points and how they are summed. The order has less symmetry than the crystal, and this is for the domain whose spins are reversed by the shortest step along [1 −1 0] and kept by that along [110].", "In meV per magnetic atom, the energy along c less that along [1 −0.30 0] is made of +0.172 from spin–orbit coupling in second variation with smearing, −0.002 from removing the smearing and −0.069 from the dipolar fields between the atoms (without a sample's shape). Half the change in each element's spin–orbit energy is Mn +0.172, Si +0.000, N −0.001. That splits what two elements cause together equally between them, and would add up to the first part if second order were exact.", "Orbital moments are means over a site's atoms, projected on orthogonalised (Löwdin) atomic orbitals, in second variation, and positive where parallel to the atom's spin.", "The dipolar part is summed over the spin density of the run without spin–orbit coupling. It leaves out each atom's field on itself, taking an atom to be all the points that lie nearest to it. With touching spheres as the atoms, it would be −0.061 meV per magnetic atom, in place of −0.069.", "In its projected form, r²SCAN sees the spin density only along the direction that is being tested, so a tilt of the spins away from that direction has no exchange field. Symmetry lets the spins cant when they lie along some of these directions. The projected form leaves out the energy of that canting, which can exceed the whole anisotropy, and reverse its sign.", "The finest k-mesh has 1,440 points. The directions' energies are summed on it by tetrahedra, which have no smearing but converge more slowly with the k-mesh. The density, the spin and orbital moments and the elements' shares have a Gaussian smearing of 0.1 eV. The PAW data and the cutoff, of 561 eV, are the defaults of the DFT code.", "The remaining notes are on the crystal's structure and ground state.", "In its magnetic order, a distortion strains the crystal by up to 0.7% and shifts atoms by up to 0.05 Å, which is averaged out in the structure that is given."]}, "run_times": {"this_property": ["r²SCAN single point (20 atoms, 180 k-points, spin-polarised): 36 s on 8 vCPUs (Intel Xeon).", "NumPy and SciPy, dipolar sum over the spin density: 9 s on 8 vCPUs (Intel Xeon).", "r²SCAN single point with force-theorem magnetic anisotropy, continued from the converged state (20 atoms, 180 k-points, 1,440-point k-mesh for the non-self-consistent bands, spin-polarised): 8.8 min on 8 vCPUs (Intel Xeon).", "Together these used 76 vCPU-minutes."]}}